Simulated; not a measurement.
{"formula": "CsYbP2O7", "space_group": "P2_1/c", "property": "effective masses", "method": {"name": "r²SCAN without spin–orbit coupling or phonons, as the bare bands' conductivity masses, averaged over each edge's carriers at 300 K", "program": "The DFT code and BoltzTraP2 26.3.1"}, "notes": ["A carrier's mass is the harmonic mean over directions.", "The distance to the next band is the least at one k-point, among the states within 0.1 eV of the edge.", "A density-of-states mass is that of one band with both spins which would hold as many carriers.", "Spin–orbit coupling on its heavy atoms can change the masses markedly.", "The moments are held in their order, which a real crystal may have lost at 300 K. Another order, even of nearly the same energy, can halve or double a heavy mass.", "Values are capped at 50 mₑ. A heavier mass is only rough, and the interpolation's noise can make it far too light.", "Coordinates of k are in the reciprocal axes of the conventional cell.", "The remaining notes are on the crystal's structure and ground state.", "r²SCAN binds trivalent Yb too weakly, by about 0.6 eV for each Yb atom beyond its usual error, and divalent YbCl₂ by 0.4, in our tests against measurement. It also puts Yb's filled 4f levels too high, which narrows the gap of a compound of divalent Yb or closes it.", "Beside the open 4f shell of trivalent Ce, Eu or Yb, the gap in r²SCAN usually opens at the 4f levels, and was 4 to 8 times too narrow in our tests on five oxides.", "With spin–orbit coupling a gap in r²SCAN is usually too narrow, so it needn't be nearer the real one than the gap without.", "r²SCAN can choose the wrong magnetic order, or give one to a crystal that really has none."], "caution": "Some of these results are doubtful; see the notes after them.", "values": {"electron_mass_mₑ": "over 50", "electron_masses_by_direction_mₑ": {"along b": 30, "at 4° from the normal to the bc plane": "over 50", "at 4° from c": "over 50"}, "electron_density_of_states_mass_mₑ": 12, "effective_density_of_conduction_states_at_300_K_per_cm3": 1e+21, "conduction_bottom_at": "zone-boundary point k = (0.5, 0, 0)", "distance_to_the_next_conduction_band_of_its_spin_eV": 0.0, "distance_to_the_conduction_bottom_of_the_other_spin_eV": 4.57, "hole_mass_mₑ": 38, "hole_masses_by_direction_mₑ": {"along b": 25, "at 8° from [101]": 36, "at 2° from [10−1]": "over 50"}, "hole_density_of_states_mass_mₑ": 12, "effective_density_of_valence_states_at_300_K_per_cm3": 1e+21, "valence_top_at": "Γ", "distance_to_the_next_valence_band_of_its_spin_eV": 0.0, "distance_to_the_valence_top_of_the_other_spin_eV": 0.34}, "structure": {"cell": {"a": 7.88, "b": 10.805, "c": 8.756, "beta": 104.29}, "sites": [["Cs", "4e", 0.1976, 0.1908, 0.0512], ["Yb", "4e", 0.2369, 0.5997, 0.2545], ["P", "4e", 0.1314, 0.5961, 0.8235], ["P", "4e", 0.4276, 0.6298, 0.6835], ["O", "4e", -0.0021, 0.4974, 0.2704], ["O", "4e", 0.0863, 0.7267, 0.7607], ["O", "4e", 0.1519, 0.5864, 0.9986], ["O", "4e", 0.3193, 0.5597, 0.7933], ["O", "4e", 0.3295, 0.6046, 0.5148], ["O", "4e", 0.3917, 0.0717, 0.7712], ["O", "4e", 0.4378, 0.734, 0.2281]], "relaxed_in": "r²SCAN", "starting_structure": "a measured one from the Crystallography Open Database"}, "ground_state": {"method": "r²SCAN", "program": "dft", "energy_above_hull_meV_per_atom": 0, "magnetic_order": "ferromagnetic", "kind_of_order_is_decided_in_this_method": false}, "notes_on_the_results": {"notes": ["Electrons, whose edge lies at the zone-boundary point k = (0.5, 0, 0): 29.6 mₑ along b, 80 at 4° from the normal to the bc plane and 88 at 4° from c, with a harmonic mean of 52. Their density-of-states mass, that of one band with both spins which would hold as many carriers as all their valleys do, is 12.0 mₑ. At the edge's own wavevector, the next band of its spin lies 0.05 eV higher. Among the states within 0.1 eV of the edge, that vertical distance falls to zero. The other spin's edge lies about 4.57 eV higher.", "Holes, whose edge lies at Γ: 25.1 mₑ along b, 36.1 at 8° from [101] and 91 at 2° from [10−1], with a harmonic mean of 38.2. Their density-of-states mass, that of one band with both spins which would hold as many carriers as all their valleys do, is 11.6 mₑ. At the edge's own wavevector, the next band of its spin lies 0.06 eV lower. Among the states within 0.1 eV of the edge, that vertical distance falls to zero. The other spin's edge lies about 0.34 eV lower.", "HSE06 puts the valence top at zone-boundary point k = (0.5, 0, 0), so the holes' masses may differ from these.", "The gap of these bands, 0.99 eV, is well under HSE06's, 4.95, so their edges may be other states than the real ones, or have other shapes.", "The remaining notes are on the crystal's structure and ground state.", "The magnetic order is undecided, since the lowest states are too close to rank with confidence.", "The ground state's band edges weren't searched for again with spin–orbit coupling, so its gap with that may be too wide."], "on_the_method": {"known_error": "We have no test on magnets or on bands as narrow as its electrons' and holes', whose masses depend strongly on the functional, and whose real carriers often hop as small polarons."}}, "run_times": {"this_property": ["r²SCAN single point with band energies, 7 runs (44 atoms, 60 k-points, spin-polarised): from 69 s (bands at 1 k-point) to 5.2 min (bands at 160 k-points) on 16 vCPUs (AMD EPYC), summing to 23 min.", "BoltzTraP2, band interpolation and Boltzmann transport (44 atoms, 22 bands, 96 irreducible k-points): 4 s on 4 vCPUs (AMD EPYC).", "Together these used 6.1 vCPU-hours."]}}